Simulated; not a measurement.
{"formula": "HI", "space_group": "C2/c", "property": "electric field gradients and quadrupole couplings", "method": {"name": "r²SCAN+rVV10", "program": "dft", "known_error": "In our tests on 74 crystals, 83 quadrupole couplings of various elements lay typically 10% from the measured ones, and within 25% four times in five, though small ones can be far off."}, "notes": ["The gradients are for atoms at rest. Vzz is the tensor's principal value of largest size. A coupling is the size of eQVzz/h, for the isotope's tabulated quadrupole moment Q (Stone, IAEA, INDC(NDS)-0833, 2021). A site's number counts its element's sites in the structure's order.", "Spin–orbit coupling is left out, which can move the gradients at and beside I. In our tests it moved some heavy elements' by next to nothing, and Bi's in Bi₂Se₃ by over half.", "Our tests had no ²H.", "The remaining notes are on the crystal's structure and ground state.", "In a crystal of molecules, the gap in r²SCAN+rVV10 was typically 35 to 45% narrower than by G₀W₀ in our tests.", "With spin–orbit coupling a gap in r²SCAN+rVV10 is usually too narrow, so it needn't be nearer the real one than the gap without."], "values": {"sites": {"H1": {"Vzz_1e21_V_per_m2": 1.29, "asymmetry": 0.02, "isotope": "2H", "quadrupole_coupling_size_MHz": 0.089, "highest_NQR_line_MHz": 0.068}, "H2": {"Vzz_1e21_V_per_m2": 1.29, "asymmetry": 0.02, "isotope": "2H", "quadrupole_coupling_size_MHz": 0.089, "highest_NQR_line_MHz": 0.068}, "I1": {"Vzz_1e21_V_per_m2": 90.0, "asymmetry": 0.19, "Vzz_axis": "towards a neighbouring H", "isotope": "127I", "quadrupole_coupling_size_MHz": 1497, "highest_NQR_line_MHz": 446}, "I2": {"Vzz_1e21_V_per_m2": 89.9, "asymmetry": 0.19, "Vzz_axis": "towards a neighbouring H", "isotope": "127I", "quadrupole_coupling_size_MHz": 1495, "highest_NQR_line_MHz": 445}}}, "structure": {"cell": {"a": 11.668, "b": 11.6, "c": 8.788, "beta": 131.62}, "sites": [["H", "8f", 0.0831, 0.1479, 0.4852], ["H", "8f", 0.1471, 0.4103, 0.4982], ["I", "8f", 0.0202, 0.2466, 0.0197], ["I", "8f", 0.2529, 0.0116, 0.9987]], "relaxed_in": "r²SCAN+rVV10", "starting_structure": "a measured one, of the deuterated compound, from the Crystallography Open Database"}, "ground_state": {"method": "r²SCAN+rVV10", "program": "dft", "energy_above_hull_meV_per_atom": 12, "magnetic_order": "none"}, "notes_on_the_results": {"notes": ["By Löwdin's projections, I1's p orbital along the axis of Vzz holds 1.23 electrons, and the two across it 1.95 each on average; I2's p orbital along the axis of Vzz holds 1.23 electrons, and the two across it 1.95 each on average. These counts move charge from anions to cations, so they compare only between sites with like neighbours, and to about 0.03 electron. In our tests such counts followed large changes of a gradient, but not always those of about 10%."]}, "run_times": {"this_property": ["r²SCAN+rVV10 single point with electric field gradients (16 atoms, 5×5×5 k-mesh): 15 s on 16 vCPUs (AMD EPYC).", "r²SCAN+rVV10 single point (16 atoms, 5×5×5 k-mesh): 21 s on 16 vCPUs (AMD EPYC).", "Together these used 9.6 vCPU-minutes."]}}